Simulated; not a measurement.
{"formula": "Bi2O2(SeO4)", "space_group": "Ccce", "property": "point defect", "of": {"defect": "Mg on Bi's site"}, "method": {"name": "HSE06 supercell at one k-point, with the atoms held where r²SCAN left them after a search in PBEsol, and corrected for its size", "program": "VASP 6.6.1, with our DFT code for the band gap and the permittivities, and pydefect 0.10.1 for the correction"}, "notes": ["Charges from +3 to −1 were calculated, in a supercell of 72 atoms whose images lie 10.0 Å apart. There, at one mean-value k-point, away from Γ, VASP relaxed 16 defect structures with PBEsol, and then, with r²SCAN, the best at each charge that the defect held. A relaxation stops, often at its first step in the second functional, once it is predicted to gain under 4 meV more in the first or 8 meV in the second, and that gain is counted. One that runs out of steps may have up to 50 meV left. The size correction (after Kumagai and Oba) uses a static permittivity of 23 to 63 by axis.", "Only the nearest neighbours are listed, so longer bonds may be left out.", "In such a compound of Bi, HSE06's gap may be too wide as well as too narrow, and the levels' depths err with it.", "The remaining notes are on the crystal's structure and ground state.", "With spin–orbit coupling a gap in r²SCAN is usually too narrow, so it needn't be nearer the real one than the gap without."], "caution": "Some of these results are doubtful; see the notes after them.", "values": {"host_band_gap_eV": 3.53, "stable_charges": null, "transition_levels": [{"charges": "+2/-1", "above_valence_band_eV": null, "below_conduction_band_eV": null}]}, "structure": {"origin_choice": 2, "cell": {"a": 5.727, "b": 15.221, "c": 5.746}, "sites": [["Bi", "8f", 0, 0.5788, 0.25], ["Se", "4a", 0, 0.25, 0.25], ["O", "8h", 0.25, 0, 0.0116], ["O", "16i", 0.1569, 0.1803, 0.4063]], "relaxed_in": "r²SCAN", "starting_structure": "a guess, made by putting other elements into another crystal's structure, and relaxing or resizing it with learned potentials"}, "ground_state": {"method": "r²SCAN", "program": "our DFT code", "energy_above_hull_meV_per_atom": 9, "magnetic_order": "none"}, "notes_on_the_results": {"notes": ["VASP then ran HSE06 on five of the defect's structures and on the perfect cell, with the atoms held. Those are the states that were stable in r²SCAN or might become so, and the hybrid hasn't tested any other charge. The valence-band top is the perfect cell's highest level, moved by r²SCAN's step from its k-point to the true top, and the gap of 3.5 eV is HSE06's by our DFT code. These values leave out spin–orbit coupling, which narrows the ground state's gap by 0.48 eV.", "The study in r²SCAN has these doubts. The closed shell at a charge of +1 came out unstable beside a stable open one, from whose structure it wasn't started. So a lower form or spin of it may have been missed, and its energy and levels aren't settled. The hybrid ran only on its structures, so a level beside a charge of +1 isn't settled here either.", "As the Fermi level rises through the gap, the defect's charge seems to go from +2 to −1. (+2/−1) isn't settled, and came out 1.05 eV above the valence-band top and 2.47 eV below the conduction-band bottom. It takes more than one electron at once (negative U), and there the charge +1 lies 0.25 eV higher and 0 lies 0.67 eV higher.", "Counting from the valence-band top, the study from r²SCAN's energies, in the same gap, has (+2/−1) at 0.93 eV. Not all of that study's levels are settled.", "At a charge of −1, it has 8 O at 2.15 to 2.70 Å, where Bi had 8 O at 2.32 to 2.66 Å. At a charge of +2, with one unpaired electron and 90% of the atoms' spin on two O, it has 6 O at 2.03 to 2.55 Å, where Bi had 8 O at 2.32 to 2.66 Å (of which 2 O are now 2.76 to 3.22 Å away), and lies 0.7 Å off the site, and one O atom has moved 1.6 Å towards the defect's site, and two O have formed a bond of 1.34 Å.", "At a charge of +2, HSE06 leaves a force of 0.9 eV/Å, net of any in the perfect cell, on an atom, so that state might gain up to some tenths of an eV by relaxing.", "The remaining notes are on the crystal's structure and ground state.", "Without spin–orbit coupling, a wide gap in r²SCAN of an oxide of Bi is typically within about 10% of the measured edge of absorption."], "on_the_method": {"known_error": "Only two deep acceptors' levels were checked, which were 0.06 and 0.13 eV deeper than measured."}}, "run_times": {"this_property": ["Our DFT code, r²SCAN single point, 2 runs (18 atoms): 10 s (36 k-points) and 22 s (160 k-points) on 4 vCPUs (AMD EPYC).", "Our DFT code, HSE06 single point with band energies (18 atoms, 36 k-points, bands at 3 k-points): 70 s on 16 vCPUs (AMD EPYC).", "Our DFT code, r²SCAN single point with band energies (18 atoms, 72 k-points, bands at 4 k-points): 17 s on 4 vCPUs (AMD EPYC).", "Our DFT code, r²SCAN DFPT Γ-point phonons, permittivity and Born charges with their ground state (18 atoms, 75 k-points, further k-points of its own for the field's response): 56 s on 16 vCPUs (AMD EPYC).", "pydefect, finite-size charge corrections, 29 runs: 2 to 4 s each on 4 vCPUs (AMD EPYC), summing to 70 s.", "Its runs, timed or not, include those on the perfect crystal, and the semilocal search for the defect's structures."]}}